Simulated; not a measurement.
{"formula": "CrPd6Au", "space_group": "P4/mmm", "property": "magnetic moments under pressure", "method": {"name": "r²SCAN, from cells of slightly less and more volume with the shape and atoms relaxed, at 0 K", "program": "dft", "known_error": "In our tests of r²SCAN on three strongly magnetic metals, the net moment's fall with pressure was within 12% of the measured one in two of them, but three times too small in YFe₂, and in 29 crystals whose d ln m/d ln V was 1 or more, another meta-GGA found no magnetic order in half, and typically differed by a factor of two in the rest."}, "notes": ["The values leave out spin–orbit coupling.", "The remaining notes are on the crystal's structure and ground state.", "r²SCAN can give a metal moments that are too large, or that the real one lacks, and can choose the wrong order."], "values": {"log_moment_slope_with_log_volume": 0.73, "hydrostatic_bulk_modulus_GPa": 172}, "structure": {"cell": {"a": 3.926, "c": 7.845}, "sites": [["Cr", "1a", 0, 0, 0], ["Pd", "1c", 0.5, 0.5, 0], ["Pd", "1d", 0.5, 0.5, 0.5], ["Pd", "4i", 0, 0.5, 0.2409], ["Au", "1b", 0, 0, 0.5]], "relaxed_in": "r²SCAN", "starting_structure": "a calculated one from the Alexandria database"}, "ground_state": {"method": "r²SCAN", "program": "dft", "energy_above_hull_meV_per_atom": 0, "magnetic_order": "antiferromagnetic"}, "notes_on_the_results": {"notes": ["With 2% less and more volume (steps of 0.02 in ln V), and the shape and atoms relaxed, in the same magnetic order, the pressure changes by +3.63 and −3.25 GPa, which is a bulk modulus of 172 GPa. Each 1% of volume changes a by 0.33% and c by 0.34%.", "The integral of the spin density's size, which is 0.49 μB per atom, changes by −1.47% when squeezed and by +1.43% when stretched, so d ln m/d ln V is 0.73."]}, "run_times": {"this_property": ["r²SCAN relaxation in a fixed cell, 5 runs (16 atoms, 392 k-points, spin-polarised): from 25 s (1 step) to 49 s (3 steps) on 16 vCPUs (AMD EPYC), summing to 3.2 min."]}}